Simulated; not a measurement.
{"formula": "Sr4Nb3O10(PO4)", "space_group": "P1", "property": "electric field gradients and quadrupole couplings", "method": {"name": "r²SCAN", "program": "dft", "known_error": "In our tests on 74 crystals, 83 quadrupole couplings of various elements lay typically 10% from the measured ones, and within 25% four times in five, though small ones can be far off."}, "notes": ["The gradients are for atoms at rest. Vzz is the tensor's principal value of largest size. A coupling is the size of eQVzz/h, for the isotope's tabulated quadrupole moment Q (Stone, IAEA, INDC(NDS)-0833, 2021). A site's number counts its element's sites in the structure's order.", "The remaining notes are on the crystal's structure and ground state.", "The gap in r²SCAN is typically 20 to 30% too narrow, by our tests."], "caution": "Some of these results are doubtful; see the notes after them.", "structure": {"cell": {"a": 4.077, "b": 5.676, "c": 13.173, "alpha": 95.18, "beta": 97.87, "gamma": 90.85}, "sites": [["Sr", "1a", 0, 0, 0], ["Sr", "1a", 0.1244, 0.5549, 0.2396], ["Sr", "1a", 0.2796, 0.0986, 0.5546], ["Sr", "1a", 0.8257, 0.6454, 0.7341], ["Nb", "1a", 0.5156, 0.4924, 0.0153], ["Nb", "1a", 0.6072, 0.0443, 0.2371], ["Nb", "1a", 0.7545, 0.5876, 0.4595], ["P", "1a", 0.2826, 0.1394, 0.7929], ["O", "1a", 0.0473, 0.4723, 0.027], ["O", "1a", 0.1327, 1.0246, 0.2225], ["O", "1a", 0.2208, 0.5829, 0.4386], ["O", "1a", 0.3169, 0.3544, 0.7314], ["O", "1a", 0.3653, 0.9165, 0.7265], ["O", "1a", 0.5304, 0.6982, 0.9186], ["O", "1a", 0.4671, 0.1961, 0.9069], ["O", "1a", 0.5918, 0.7194, 0.1339], ["O", "1a", 0.593, 0.2043, 0.1085], ["O", "1a", 0.6811, 0.8183, 0.3365], ["O", "1a", 0.6673, 0.3319, 0.32], ["O", "1a", 0.7776, 0.8385, 0.5576], ["O", "1a", 0.769, 0.3538, 0.5476], ["O", "1a", 0.9335, 0.0895, 0.814]], "relaxed_in": "r²SCAN", "starting_structure": "a calculated one from the Materials Project"}, "values": {"sites": {"Sr1": {"Vzz_1e21_V_per_m2": 3.78, "asymmetry": 0.12, "isotope": "87Sr", "quadrupole_coupling_size_MHz": 27.9, "highest_NQR_line_MHz": 4.65}, "Sr2": {"Vzz_1e21_V_per_m2": 4.36, "asymmetry": 0.35, "isotope": "87Sr", "quadrupole_coupling_size_MHz": 32.2, "highest_NQR_line_MHz": 5.3}, "Sr3": {"Vzz_1e21_V_per_m2": 9.13, "asymmetry": 0.94, "isotope": "87Sr", "quadrupole_coupling_size_MHz": 67.3, "highest_NQR_line_MHz": 10.4}, "Sr4": {"Vzz_1e21_V_per_m2": 9.3, "asymmetry": 0.63, "isotope": "87Sr", "quadrupole_coupling_size_MHz": 68.6, "highest_NQR_line_MHz": 11.1}, "Nb1": {"Vzz_1e21_V_per_m2": -8.79, "asymmetry": 0.67, "Vzz_axis": "towards a neighbouring O", "isotope": "93Nb", "quadrupole_coupling_size_MHz": 68.0, "highest_NQR_line_MHz": 10.9}, "Nb2": {"Vzz_1e21_V_per_m2": -11.6, "asymmetry": 0.35, "Vzz_axis": "towards a neighbouring O", "isotope": "93Nb", "quadrupole_coupling_size_MHz": 90.0, "highest_NQR_line_MHz": 14.8}, "Nb3": {"Vzz_1e21_V_per_m2": 5.55, "asymmetry": 0.82, "Vzz_axis": "at 77° to its shortest bond (to O)", "isotope": "93Nb", "quadrupole_coupling_size_MHz": 43.0, "highest_NQR_line_MHz": 6.76}, "P": {"Vzz_1e21_V_per_m2": 3.19, "asymmetry": 0.61}, "O1": {"Vzz_1e21_V_per_m2": 2.21, "asymmetry": 0.94, "isotope": "17O", "quadrupole_coupling_size_MHz": 1.37, "highest_NQR_line_MHz": 0.365}, "O2": {"Vzz_1e21_V_per_m2": 2.22, "asymmetry": 0.9, "isotope": "17O", "quadrupole_coupling_size_MHz": 1.37, "highest_NQR_line_MHz": 0.369}, "O3": {"Vzz_1e21_V_per_m2": 2.97, "asymmetry": 0.31, "isotope": "17O", "quadrupole_coupling_size_MHz": 1.84, "highest_NQR_line_MHz": 0.542}, "O4": {"Vzz_1e21_V_per_m2": 8.24, "asymmetry": 0.08, "isotope": "17O", "quadrupole_coupling_size_MHz": 5.1, "highest_NQR_line_MHz": 1.53}, "O5": {"Vzz_1e21_V_per_m2": 9.42, "asymmetry": 0.37, "isotope": "17O", "quadrupole_coupling_size_MHz": 5.83, "highest_NQR_line_MHz": 1.71}, "O6": {"Vzz_1e21_V_per_m2": -3.52, "asymmetry": 0.42, "isotope": "17O", "quadrupole_coupling_size_MHz": 2.18, "highest_NQR_line_MHz": 0.633}, "O7": {"Vzz_1e21_V_per_m2": 9.99, "asymmetry": 0.2, "isotope": "17O", "quadrupole_coupling_size_MHz": 6.18, "highest_NQR_line_MHz": 1.84}, "O8": {"Vzz_1e21_V_per_m2": -1.89, "asymmetry": 0.97, "isotope": "17O", "quadrupole_coupling_size_MHz": 1.17, "highest_NQR_line_MHz": 0.311}, "O9": {"Vzz_1e21_V_per_m2": 2.23, "asymmetry": 0.58, "isotope": "17O", "quadrupole_coupling_size_MHz": 1.38, "highest_NQR_line_MHz": 0.392}, "O10": {"Vzz_1e21_V_per_m2": -1.63, "asymmetry": 0.9, "isotope": "17O", "quadrupole_coupling_size_MHz": 1.01, "highest_NQR_line_MHz": 0.271}, "O11": {"Vzz_1e21_V_per_m2": -1.55, "asymmetry": 0.61, "isotope": "17O", "quadrupole_coupling_size_MHz": 0.957, "highest_NQR_line_MHz": 0.27}, "O12": {"Vzz_1e21_V_per_m2": -1.84, "asymmetry": 0.91, "isotope": "17O", "quadrupole_coupling_size_MHz": 1.14, "highest_NQR_line_MHz": 0.306}, "O13": {"Vzz_1e21_V_per_m2": -2.35, "asymmetry": 0.28, "isotope": "17O", "quadrupole_coupling_size_MHz": 1.46, "highest_NQR_line_MHz": 0.431}, "O14": {"Vzz_1e21_V_per_m2": 6.59, "asymmetry": 0.63, "isotope": "17O", "quadrupole_coupling_size_MHz": 4.08, "highest_NQR_line_MHz": 1.15}}}, "ground_state": {"method": "r²SCAN", "program": "dft", "energy_above_hull_meV_per_atom": 63, "magnetic_order": "none"}, "notes_on_the_results": {"notes": ["By Löwdin's projections, Nb1's d orbitals hold 3.09 electrons, and dxy + dx²−y² − (dxz + dyz)/2 − dz² is −0.15, with z along the axis of Vzz; Nb2's d orbitals hold 3.07 electrons, and dxy + dx²−y² − (dxz + dyz)/2 − dz² is −0.08, with z along the axis of Vzz; Nb3's d orbitals hold 3.09 electrons, and dxy + dx²−y² − (dxz + dyz)/2 − dz² is +0.09, with z along the axis of Vzz. These counts move charge from anions to cations, so they compare only between sites with like neighbours, and to about 0.03 electron. A positive imbalance makes Vzz more positive, but uneven p orbitals, which aren't counted, often outweigh it.", "Where the asymmetry is near 1, Vzz's sign and axis say little.", "The remaining notes are on the crystal's structure and ground state.", "The crystal's relaxation moved far from the starting structure."]}, "run_times": {"this_property": ["r²SCAN single point with electric field gradients (22 atoms, 140 k-points): 20 s on 16 vCPUs (AMD EPYC).", "r²SCAN single point (22 atoms, 140 k-points): 34 s on 16 vCPUs (AMD EPYC).", "Together these used 14 vCPU-minutes."]}}